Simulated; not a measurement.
{"property": "XPS core-level shifts at a defect", "host": "4H-SiC", "formula": "SiC", "space_group": "P6_3mc", "defect": "P on a site of Si next to Ti on a site of Si", "symbol": "P_Si–Ti_Si(+1)", "charge": 1, "series": ["Core-level shifts of Ti in 4H-SiC", "Core-level shifts of P in 4H-SiC", "Core-level shifts of the host's atoms around a guest on a site of Si next to Ti on a site of Si in 4H-SiC"], "method": "Every value is calculated by DFT, and not measured, in the plane-wave PAW program VASP 6.6.1. The cell has 160 sites, on a lattice from r²SCAN in our DFT code, with one mean-value k-point, a cutoff of 410 eV and the PAW files C, P_GW, Si_GW and Ti_sv. The start is the lowest state of this charge in an earlier search of many sites, shapes and spins, in r²SCAN and HSE06. Its relaxation is in the meta-GGA r²SCAN, as a closed shell. That state's bonds, charges and core levels are used to choose at most three atoms, within 5.5 Å of the defect. On that structure, r²SCAN, the screened hybrid HSE06 and the GGA PBEsol give each one's binding energy as the difference of two total energies (ΔSCF), without and with a whole core hole. Its electron leaves the cell, the valence electrons relax, and the atoms and the other core electrons are held. The hole has no spin, and there is no spin–orbit coupling. Such an energy holds a constant of the PAW file, so only its shift is given, from a reference in the same supercell. Our own code aligns each cell with the perfect one by its far atoms' core levels, and takes out the potential of a charged defect's images, as Kumagai and Oba's point charges (Phys. Rev. B 89, 195205) in the crystal's calculated static permittivity. Bader charges are from critic2, with the smooth valence density summed in the whole density's basins, so they can differ from all-electron ones. The warm-ups start from neutral atoms' density, which in a charged cell draws a harmless warning from VASP's mixer (BRMIX).", "definitions": "A positive shift is to a higher binding energy. It's that between two peaks of one sample, with one Fermi level, in the limit of few defects. A defect that moves the Fermi level also moves all the peaks together, which isn't counted. A charged defect's own potential is counted, with no screening by free carriers or by a nearby defect of the other sign. The initial-state part is from the Kohn–Sham core level in the ground state, and the screening part is the rest, which is negative where the electrons screen the hole better than at the reference. The final state is the one that an SCF with a closed shell reached, and there are no satellites, widths or intensities. Few atoms lie beside a dilute defect, so a shift doesn't show that its peak could be seen. A small v is a vacancy.", "lab_check": "This method missed its lab check, whose mark was a mean miss of 25%. On 36 shifts of a host's atom with one or two known bonds changed, r²SCAN's mean miss was 0.63 eV, or 56% of the measured shifts' mean size (59% in HSE06 and 52% in PBEsol). Of the 34 that were measured at 0.3 eV or more, it gave 33 the right sign and 1 almost no shift, but it gave the smaller shift of Si–H in silicon the wrong sign. All are lines of O, C, Si, Ge or As, so no metal's line was checked, and none was measured at a lone defect in a bulk crystal. They are of the same bond at a surface, at an interface or in a film, where its strain, screening and charge differ. Our shift was too large in 13 of the 14 where our defect was charged (mostly O–H), and too small in 15 of the 22 where it was neutral. On 6 shifts between two forms of a guest, mostly in heavily doped or implanted samples, r²SCAN's mean miss was 2.55 eV (89%), with every sign right. Most of that miss is from two shifts in SiO₂ between forms of opposite charge, which it made about 2.5 times too large.", "known_error": "In our tests in r²SCAN, a cell about twice as large moved 35 shifts at 16 charged defects by a mean 0.02 eV (1.5% of their mean size) and at most 0.08, and 12 shifts at 6 neutral ones by a mean 0.04 eV (6%) and at most 0.15, at a deep defect in silicon. A cutoff of 600 eV with harder PAW files for the light elements moved 20 shifts by a mean 0.01 eV (0.7%). Like atoms' core levels in the perfect cells differ by up to 0.04 eV, and mostly by under 0.01, so a shift of under 0.1 eV means little. Searching 61 defects again, with three times the random moves, found a lower state at 7 of their 183 stable charges (4%).", "notes": ["In our tests on a few gas molecules, the frozen core of this PAW file for P made P 2p shifts about 8% larger than all-electron ΔSCF's in PySCF."], "lines": [{"line": "Ti 2p", "atom": "Ti1", "which": "the defect's own Ti", "neighbours_in_r²SCAN": "4 C at 1.99 to 2.05 Å", "Bader_charge_in_r²SCAN_e": 1.77, "against": "the line of Ti_Si(0) in the same crystal", "shift_eV": {"r²SCAN": 0.47, "HSE06": 0.48, "PBEsol": 0.45}, "agreement_between_methods": "The three methods agree on the sign. They span 0.03 eV, or 6% of their mean size.", "parts_in_r²SCAN_eV": {"initial_state": 0.49, "screening": -0.02}, "alignment_and_images_included_in_r²SCAN_eV": 0.33, "reference_sites_in_r²SCAN": [{"neighbours": "4 C at 2.00 to 2.02 Å", "Bader_charge_e": 1.77}]}, {"line": "P 2p", "atom": "P2", "which": "the defect's own P", "neighbours_in_r²SCAN": "4 C at 1.78 to 1.83 Å", "Bader_charge_in_r²SCAN_e": 2.39, "against": "the line of P_Si(+1) in the same crystal", "shift_eV": {"r²SCAN": -0.07, "HSE06": -0.06, "PBEsol": -0.07}, "agreement_between_methods": "The three methods agree that it's within 0.1 eV of zero. They span 0.01 eV.", "parts_in_r²SCAN_eV": {"initial_state": -0.07, "screening": 0.0}, "alignment_and_images_included_in_r²SCAN_eV": 0.01, "reference_sites_in_r²SCAN": [{"neighbours": "4 C at 1.82 Å", "Bader_charge_e": 2.33}]}, {"line": "C 1s", "atom": "C3", "which": "the C whose bonds the defect changes most, or one of several such, which is on or near a site of its own, 1.8 Å from the nearest part of the defect", "neighbours_in_r²SCAN": "1 P at 1.78 Å, 2 Si at 1.90 Å and 1 Ti at 2.05 Å", "Bader_charge_in_r²SCAN_e": -2.34, "against": "the line of C on the same kind of site in the perfect crystal", "shift_eV": {"r²SCAN": 0.58, "HSE06": 0.6, "PBEsol": 0.56}, "shift_from_the_mean_line_of_all_its_sites_eV": {"r²SCAN": 0.56, "HSE06": 0.58, "PBEsol": 0.53}, "agreement_between_methods": "The three methods agree on the sign. They span 0.04 eV, or 7% of their mean size.", "parts_in_r²SCAN_eV": {"initial_state": 0.73, "screening": -0.15}, "alignment_and_images_included_in_r²SCAN_eV": 0.35, "reference_sites_in_r²SCAN": [{"is_this_atom's": true, "share": 0.5, "neighbours": "4 Si at 1.88 to 1.90 Å", "Bader_charge_e": -2.73, "shift_from_the_mean_eV": -0.03}, {"share": 0.5, "neighbours": "4 Si at 1.89 Å", "Bader_charge_e": -2.73, "shift_from_the_mean_eV": 0.03}]}], "structure_in_r²SCAN": {"shape": "One Ti lies on a 4-fold site of Si, with 4 C at 1.99 to 2.05 Å. One P lies on a 4-fold site of Si, with 4 C at 1.78 to 1.83 Å. Those two atoms are 3.12 Å apart. The site of Si that holds Ti is of kind 1 of 2, which has 4 C at 1.88 to 1.89 Å in the perfect crystal. The site of Si that holds P is of kind 1 of 2, which has 4 C at 1.88 to 1.89 Å in the perfect crystal.", "largest_force_eV_per_Å": 0.02, "triplet_above_the_closed_shell_at_this_structure_and_k_point_eV": 2.69, "nearest_and_most_shifted_atoms": {"columns": "atom, x, y and z (Å from the defect's middle), Bader charge (e), and initial-state shift (eV; C 1s, P 2p, Si 2p and Ti 2p) from its own site in the perfect crystal, or for one of the defect's own atoms from its reference", "rows": ["Ti1 -1.561 -0.005 -0.029 +1.77 +0.49", "P2 1.561 0.006 0.029 +2.39 -0.07", "C3 0.171 0.915 -0.611 -2.34 +0.73", "C4 3.049 0.850 -0.568 -2.49 +1.11", "C5 1.534 -1.718 -0.573 -2.47 +1.22", "C6 1.534 -0.002 1.855 -2.47 +1.19", "C7 -1.559 -1.902 -0.627 -2.49 +0.07", "C8 -3.203 0.944 -0.632 -2.50 +0.00", "C9 -1.557 -0.003 1.990 -2.50 +0.10", "C10 -1.547 0.000 -3.078 -2.72 +0.54", "Si11 -1.556 -1.808 -2.497 +2.74 +0.33", "Si12 -3.118 0.898 -2.499 +2.74 +0.29", "Si13 3.062 2.674 0.042 +2.73 +0.46", "Si14 4.627 -0.023 0.043 +2.74 +0.39", "Si15 3.067 0.878 -2.500 +2.72 +0.46", "Si16 0.024 0.892 -2.508 +2.73 +0.49", "Si17 -0.016 -2.680 0.045 +2.73 +0.50", "Si18 0.015 2.688 0.043 +2.74 +0.49", "Si19 -0.022 -0.901 2.547 +2.72 +0.50"]}, "references": {"P_Si(+1)": "One P lies on a 4-fold site of Si, with 4 C at 1.82 Å. The site of Si that holds P is of kind 1 of 2, which has 4 C at 1.88 to 1.89 Å in the perfect crystal.", "Ti_Si(0)": "One Ti lies on a 4-fold site of Si, with 4 C at 2.00 to 2.02 Å. The site of Si that holds Ti is of kind 1 of 2, which has 4 C at 1.88 to 1.89 Å in the perfect crystal."}, "primitive_cell_Å": ["3.0779 0.0000 0.0000", "-1.5390 2.6655 0.0000", "0.0000 0.0000 10.0772"], "supercell_matrix": [[0, 4, 0], [2, -1, -1], [-5, -2, 0]], "nearest_image_Å": 12.3}, "run_times": ["r²SCAN relaxation in VASP, with core levels and a triplet's single point, 3 runs (160 atoms): 224 to 447 s each on 16 vCPUs (AMD EPYC, Intel Xeon).", "r²SCAN relaxation of the perfect cell in VASP, with core levels and Bader charges (160 atoms): 369 s on 16 vCPUs (AMD EPYC).", "r²SCAN single point in VASP, and its Bader charges in critic2, 4 runs (160 atoms): 189 to 319 s each on 16 vCPUs (AMD EPYC).", "r²SCAN single points without a core hole and with each, in VASP, from a semilocal warm-up, 4 runs (160 atoms): 296 to 1,157 s each on 16 vCPUs (AMD EPYC, Intel Xeon).", "HSE06 single point without a core hole, in VASP, from a semilocal warm-up, 4 runs (160 atoms): 419 to 651 s each on 16 vCPUs (AMD EPYC, Intel Xeon).", "HSE06 single point with a core hole, in VASP, from a semilocal warm-up, 7 runs (160 atoms): 517 to 1,147 s each on 16 vCPUs (AMD EPYC, Intel Xeon).", "PBEsol single points without a core hole and with each, in VASP, from a semilocal warm-up, 4 runs (160 atoms): 174 to 524 s each on 16 vCPUs (AMD EPYC, Intel Xeon).", "PBEsol single point without a core hole, in VASP, from a semilocal warm-up (160 atoms): 72 s on 16 vCPUs (AMD EPYC)."]}